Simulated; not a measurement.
{"formula": "BaCaMnF7", "space_group": "P2_1/c", "property": "orbital make-up of the electronic states", "method": {"name": "r²SCAN+U (U = 1.7 eV on Mn), with Löwdin's projections of the states", "program": "our DFT code", "known_error": "In our tests on eleven compounds of Cr to Ni, VASP's U, which acts on other orbitals than our DFT code's, gave the d states 1 to 9 points more of the valence edge, in one made the lowest empty state another band's, and moved the d states' centre up by up to 0.4 eV and the anion's p down by up to 0.6 in the five where those were compared, while another choice of orbitals often changes a share by 10 to 60% of itself."}, "notes": ["Our DFT code projects the states on free atoms' orbitals, made orthogonal by Löwdin's method, and our own script averages over energy, so counts and shares are approximate.", "A shell's centre is the mean energy of the middle 80% of its filled states, over all its element's atoms, and its marks are the means around their 10% and 90% points. Its count includes its share of the bonds, so a formally empty shell has one too.", "What a shell has below the lowest energy that is counted, as in the 2s bands of N, O and F, is left out, so its count can be short.", "Energies are from the valence-band top, and states are counted down to −12 eV, or −17 for Ba 5p. A shell may have gaps between its marks, so its centre is a mean and needn't be a level. Weight in a distant band can pull a mark far out, and the centre too.", "The U lowers the filled states of the shell that it acts on and raises the empty ones, so these figures depend on its size.", "The shares of the highest filled and the lowest empty state are means over any states that are degenerate with them. Those within 0.3 eV can differ, since a flatter band nearby can outweigh that state.", "The rest of the states lies in shells that aren't named, such as most elements' outer s, or in no orbital, as between the atoms. Most metals' empty p shells aren't projected on, so their neighbours' counts and shares take in part of that weight.", "The empty d shells of Ba and Ca are projected on for the shares, and not for the counts.", "The d shells of Ba and Ca are wide enough to take in part of the neighbours' states, so their weight in the filled states can be too high.", "These states are calculated without spin–orbit coupling, which would split Ba 5p.", "The remaining notes are on the crystal's structure and ground state.", "In our tests on five chlorides and bromides, the gap in r²SCAN with a U was up to 1.5 eV too narrow. We have tested no fluoride, whose gap may be several eV too narrow.", "r²SCAN+U can choose the wrong magnetic order, or give one to a crystal that really has none."], "caution": "The crystal's structure or ground state is in some doubt; see the notes after the results.", "structure": {"cell": {"a": 5.66, "b": 10.849, "c": 9.324, "beta": 94.13}, "sites": [["Ba", "4e", 0.2207, 0.1582, 0.4744], ["Ca", "4e", 0.226, 0.5726, 0.3685], ["Mn", "4e", 0.2997, 0.654, 0.7082], ["F", "4e", 0.0106, 0.7505, 0.7831], ["F", "4e", 0.1154, 0.5173, 0.1465], ["F", "4e", 0.1419, -0.0198, 0.1149], ["F", "4e", 0.2215, 0.7395, 0.54], ["F", "4e", 0.4106, 0.1066, 0.9129], ["F", "4e", 0.3936, 0.5586, 0.8633], ["F", "4e", 0.4906, 0.713, 0.283]], "relaxed_in": "r²SCAN+U (U = 1.7 eV on Mn)", "starting_structure": "a calculated one from the Materials Project"}, "values": {"filled_shells": {"Ba 5p": {"electrons_per_atom": 6.0, "centre_eV": -10.02, "lower_mark_eV": -10.1, "upper_mark_eV": -9.1}, "Mn 3d": {"electrons_per_atom": 4.8, "centre_eV": -3.6, "lower_mark_eV": -5.7, "upper_mark_eV": -0.8}, "F 2p": {"electrons_per_atom": 5.7, "centre_eV": -3.22, "lower_mark_eV": -5.1, "upper_mark_eV": -1.8}}, "shares_within_0.3_eV_of_the_valence_band_top_percent": {"Mn 3d": 50, "F 2p": 46, "the rest": 3}, "shares_within_0.3_eV_of_the_conduction_band_bottom_percent": {"Mn 3d": 64, "F 2p": 31, "Ba 5d": 1, "the rest": 4}, "shares_of_the_highest_filled_state_percent": {"Mn 3d": 49, "F 2p": 48, "Ca 3d": 1, "the rest": 2}, "shares_of_the_lowest_empty_state_percent": {"Mn 3d": 64, "F 2p": 30, "Ca 3d": 1, "Ba 5d": 1, "the rest": 5}}, "ground_state": {"method": "r²SCAN+U", "program": "our DFT code", "energy_above_hull_meV_per_atom": 35, "magnetic_order": "antiferromagnetic", "kind_of_order_is_decided_in_this_method": false}, "notes_on_the_results": {"notes": ["The highest energy at which Ba 5p holds most of the states is −9.88 eV, and the next band begins 3.95 eV above that.", "The remaining notes are on the crystal's structure and ground state.", "The crystal's relaxation moved far from the starting structure.", "The magnetic order is undecided, since the lowest states are too close to rank with confidence.", "The gap depends on the order: in r²SCAN+U and on the same k-points, another state, with a net moment of 2.0 μB per formula unit, has a gap that is 0.07 eV narrower.", "The electrons with a U may settle in several states, and this is the lowest that a search found in this cell."]}, "run_times": {"this_property": ["Our DFT code, r²SCAN+U single point with density of states, 2 runs (40 atoms, 45 k-points, 300-point k-mesh for the density of states, spin-polarised): 11 to 12 min each on 16 vCPUs (AMD EPYC).", "Of these, the runs added for the analysis of the shells (methods run: r²SCAN+U) used 3.3 vCPU-hours.", "Of these, the runs added for the analysis of the band edges (methods run: r²SCAN+U) used 3.0 vCPU-hours.", "A calculation may also rest on runs that weren't added for it."]}}